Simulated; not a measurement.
{"series": "Loss of CH2SiMe3 from MMe2(CH2SiMe3) as a radical, in the gas", "what_changes": "the central atom, M", "about": "These values are gathered from the members' own records, and the series may have further members that aren't given here. A pair of members is compared in the methods that have both. The methods disagree on it if two put it in opposite orders, each by more than any stated margin, and it's otherwise too close to tell if one is within that margin. Signs are counted likewise. A percentage is null where the mean size is within the margin. Agreement between methods doesn't show that they're right.", "quantities": [{"quantity": "the reaction's enthalpy at 298 K, in kJ/mol", "methods_and_checks": ["Single points, in Gaussian bases, on PBE0-D3(BJ) structures, with shared vibrational and spin–orbit terms. CCSD(T) is in a triple-zeta basis, with MP2's correction to quadruple zeta. A member may never have been made. The check that follows covers only the members that are marked as within it. On 36 measured main-group bond enthalpies (nearly all to H, halogens or alkyls, and none of them to Ga or In), ωB97M-V is off by a mean of 10 kJ/mol (3.1%), and passes the marks that were set beforehand."], "members": [{"member": "BMe2(CH2SiMe3)", "ωB97M-V": 447.3, "PBE0-D3(BJ)": 428.3, "r²SCAN-D4": 407.5, "ωB97M(2)": 446.1, "CCSD(T)": 438.5}, {"member": "AlMe2(CH2SiMe3)", "ωB97M-V": 364.1, "PBE0-D3(BJ)": 340.0, "r²SCAN-D4": 327.9, "ωB97M(2)": 359.3, "CCSD(T)": 352.9}, {"member": "GaMe2(CH2SiMe3)", "ωB97M-V": 322.8, "PBE0-D3(BJ)": 313.1, "r²SCAN-D4": 298.9, "ωB97M(2)": 328.5, "CCSD(T)": 327.9}, {"member": "InMe2(CH2SiMe3)", "ωB97M-V": 276.0, "PBE0-D3(BJ)": 262.9, "r²SCAN-D4": 245.8, "ωB97M(2)": 278.4, "CCSD(T)": 275.4}], "agreement": {"margin": 4.0, "all methods": {"on_each_member's_sign": {"agree": 4, "disagree": 0}, "on_each_pair's_order": {"agree": 6, "disagree": 0}}, "PBE0-D3(BJ) against ωB97M-V": {"on_each_member's_sign": {"agree": 4, "disagree": 0}, "on_each_pair's_order": {"agree": 6, "disagree": 0}, "mean_difference": -16.5, "mean_absolute_difference_as_percent_of_the_mean_size": 4.7, "mean_absolute_difference_in_changes_between_members_as_percent_of_their_mean_size": 8.8}, "r²SCAN-D4 against ωB97M-V": {"on_each_member's_sign": {"agree": 4, "disagree": 0}, "on_each_pair's_order": {"agree": 6, "disagree": 0}, "mean_difference": -32.5, "mean_absolute_difference_as_percent_of_the_mean_size": 9.2, "mean_absolute_difference_in_changes_between_members_as_percent_of_their_mean_size": 9.7}, "ωB97M(2) against ωB97M-V": {"on_each_member's_sign": {"agree": 4, "disagree": 0}, "on_each_pair's_order": {"agree": 6, "disagree": 0}, "mean_difference": 0.525, "mean_absolute_difference_as_percent_of_the_mean_size": 1.0, "mean_absolute_difference_in_changes_between_members_as_percent_of_their_mean_size": 6.3}, "CCSD(T) against ωB97M-V": {"on_each_member's_sign": {"agree": 4, "disagree": 0}, "on_each_pair's_order": {"agree": 6, "disagree": 0}, "mean_difference": -3.88, "mean_absolute_difference_as_percent_of_the_mean_size": 1.8, "mean_absolute_difference_in_changes_between_members_as_percent_of_their_mean_size": 10.3}}}, {"quantity": "the length of the bond that breaks, in Å", "methods_and_checks": ["Relaxed in PBE0-D3(BJ), in the DFT code. On 33 measured gas-phase bond lengths, PBE0-D3(BJ) is off by a mean of 0.009 Å (0.5%), and passes the marks that were set beforehand."], "members": [{"member": "BMe2(CH2SiMe3)", "PBE0-D3(BJ)": 1.548}, {"member": "AlMe2(CH2SiMe3)", "PBE0-D3(BJ)": 1.951}, {"member": "GaMe2(CH2SiMe3)", "PBE0-D3(BJ)": 1.959}, {"member": "InMe2(CH2SiMe3)", "PBE0-D3(BJ)": 2.168}]}]}